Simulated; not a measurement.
{"formula": "CoO2H", "space_group": "R-3m", "property": "lattice thermal conductivity", "of": {"temperature_K": 300}, "method": {"name": "harmonic phonons by finite displacements in r²SCAN+U", "program": "Our DFT code for the forces and phonopy 4.13 for the interpolation, with our own scripts for the force constants and sums", "known_error": "In our tests of r²SCAN, 11 of 136 crystals with a measured structure had an imaginary mode, and in 7 crystals whose lowest mode was at 20i to 73i cm⁻¹, VASP's lay within 9 cm⁻¹ of it."}, "notes": ["Wavevectors q are in the reciprocal axes of the conventional cell.", "The remaining notes are on the crystal's structure and ground state.", "A real form can lie above another if it is made at high pressure or temperature. DFT can also misrank two forms, as r²SCAN puts rutile above anatase, and hcp Co above bcc.", "In a compound of low-spin Fe, Co or Ni without moments, the gap in r²SCAN+U can be too wide as well as too narrow."], "caution": "The crystal's structure or ground state is in some doubt; see the notes after the results.", "values": {"conductivity_W_per_m_K": null}, "structure": {"cell": {"a": 2.849, "c": 12.951}, "sites": [["Co", "3a", 0, 0, 0], ["O", "6c", 0, 0, 0.4074], ["H", "3b", 0, 0, 0.5]], "relaxed_in": "r²SCAN+U (U = 2.3 eV on Co)", "starting_structure": "a calculated one from the Materials Project"}, "ground_state": {"method": "r²SCAN+U", "program": "our DFT code", "energy_above_hull_meV_per_atom": 8, "magnetic_order": "none"}, "notes_on_the_results": {"notes": ["No conductivity was calculated, since the Boltzmann equation needs every phonon to be real.", "There are imaginary modes at 7 of the 8 wavevectors that were calculated. The lowest calculated mode is 859i cm⁻¹ at q = (0, 1/2, 1). It has 90% of its kinetic energy on H, and moves the atoms mostly along c. H moves furthest. So the crystal would distort at 0 K, unless zero-point motion prevents it. Heat can make such a structure stable, which harmonic phonons can't show.", "The remaining notes are on the crystal's structure and ground state.", "The crystal lies 8 meV per atom above another structure of this formula, one from our own calculations in space group P2_1/m."]}, "run_times": {"this_property": ["Our DFT code, r²SCAN+U single point, 19 runs: from 5 s (4 atoms, 864 k-points) to 20 s (8 atoms, 432 k-points) on 4 vCPUs (AMD EPYC), summing to 4.6 min.", "Our DFT code, r²SCAN+U single point, 15 runs (16 atoms, 216 k-points): 7 to 13 s each on 16 vCPUs (AMD EPYC), summing to 2.7 min.", "Our DFT code, r²SCAN+U DFPT permittivity and Born charges with their ground state (4 atoms, 500 k-points, further k-points of its own for the field's response): 10 s on 4 vCPUs (AMD EPYC).", "phonopy, phonon spectrum and thermal properties from given force constants (4 atoms): 2 s on 4 vCPUs (AMD EPYC).", "phonopy, phonon density of states from given force constants (4 atoms): 2 s on 4 vCPUs (AMD EPYC).", "Together these used 62 vCPU-minutes."]}}